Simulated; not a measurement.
{"formula": "K2AgNbS4", "space_group": "Fddd", "property": "Seebeck coefficient against doping and temperature", "of": {"carriers": "electrons"}, "method": {"name": "Boltzmann equation at a constant relaxation time, on HSE06's bands with spin–orbit coupling, as our own script fitted them to its levels and r²SCAN's", "program": "The DFT code and BoltzTraP2 26.3.1", "known_error": "In our only tests with gaps over 1 eV in r²SCAN, on three oxides and TiCoSb, whose gaps reach 2.2 eV, it fell short of all 14 measured coefficients, typically by a third. Our checks add no k-points between the lines that a note describes, so a value can occasionally be off by several times what they show, above all where many bands cross near an edge, as in a supercell."}, "notes": ["Each mass is that of one parabolic band with as many electrons and the same conductivity or Seebeck coefficient.", "The values without an axis are for grains of all orientations side by side.", "While one sign of carrier conducts, the coefficient depends on how the relaxation time changes with energy, and not on its length. The second set of values has scattering in proportion to the density of states, which in doped crystals missed measurements by more, nearly always falling short, and sometimes had the wrong sign.", "The highest power factor is sought among the dopings of 10¹⁷ to 10²¹ per cm³ that give the coefficient the carriers' own sign, and leave the Fermi level within 0.5 eV of the gap.", "Doping only moves the Fermi level in the static crystal's bands, which is crude at 10²¹ per cm³. Phonon drag and polarons are left out, and whether the crystal can be so doped or so heated isn't calculated.", "The remaining notes are on the crystal's structure and ground state.", "r²SCAN+rVV10 puts Cu's and Ag's filled d levels too high, so such a compound's gap is typically 0.6 to 1.1 eV too narrow, and can close."], "structure": {"origin_choice": 2, "cell": {"a": 5.889, "b": 13.079, "c": 22.374}, "sites": [["K", "16g", 0.125, 0.125, 0.4434], ["Ag", "8a", 0.125, 0.125, 0.125], ["Nb", "8b", 0.125, 0.125, 0.625], ["S", "32h", 0.0904, 0.2701, 0.9343]], "relaxed_in": "r²SCAN+rVV10", "starting_structure": "a measured one from the Crystallography Open Database"}, "values": {"net_doping_per_cm3": [1e+18, 1e+19, 1e+20, 1e+21], "seebeck_coefficient_microvolt_per_K": {"300 K": [-691, -493, -297, -111], "600 K": [-748, -549, -351, -151], "900 K": [-778, -579, -381, -181]}, "seebeck_coefficient_with_scattering_by_density_of_states_microvolt_per_K": {"300 K": [-615, -418, -230, -83], "600 K": [-711, -513, -316, -127], "900 K": [-753, -555, -357, -161]}, "seebeck_coefficient_by_axis_microvolt_per_K": {"a": {"300 K": [-703, -505, -309, -118], "600 K": [-751, -552, -354, -151], "900 K": [-778, -580, -381, -181]}, "b": {"300 K": [-695, -497, -301, -113], "600 K": [-755, -557, -358, -160], "900 K": [-786, -587, -389, -190]}, "c": {"300 K": [-662, -464, -269, -90], "600 K": [-729, -530, -332, -136], "900 K": [-762, -563, -365, -166]}}, "conductivity_over_relaxation_time_1e18_per_ohm_m_s": {"300 K": [0.011, 0.11, 1.1, 9.6], "600 K": [0.0081, 0.081, 0.8, 7.0], "900 K": [0.006, 0.06, 0.59, 5.3]}, "conductivity_over_relaxation_time_by_axis_1e18_per_ohm_m_s": {"a": {"300 K": [0.016, 0.16, 1.5, 14], "600 K": [0.012, 0.12, 1.2, 10], "900 K": [0.0089, 0.088, 0.88, 7.8]}, "b": {"300 K": [0.01, 0.1, 1.0, 8.9], "600 K": [0.0077, 0.077, 0.76, 6.8], "900 K": [0.0059, 0.059, 0.58, 5.3]}, "c": {"300 K": [0.0082, 0.082, 0.78, 5.6], "600 K": [0.0048, 0.048, 0.47, 3.8], "900 K": [0.0033, 0.033, 0.32, 2.8]}}, "fermi_level_above_the_conduction_band_bottom_eV": {"300 K": [-0.14, -0.08, -0.02, 0.06], "600 K": [-0.35, -0.23, -0.1, 0.03], "900 K": [-0.57, -0.39, -0.21, -0.02]}, "conductivity_mass_in_electron_masses": {"300 K": [2.5, 2.5, 2.5, 2.9], "600 K": [3.5, 3.5, 3.5, 4.0], "900 K": [4.7, 4.7, 4.7, 5.3]}, "seebeck_mass_in_electron_masses": {"300 K": [4.6, 4.6, 4.6, 4.1], "600 K": [3.6, 3.6, 3.5, 3.1], "900 K": [3.0, 3.0, 3.0, 2.7]}, "highest_power_factor_over_relaxation_time_1e10_W_per_m_K2_s": {"300 K": 14, "600 K": 17, "900 K": 18}, "doping_at_that_power_factor_per_cm3": {"300 K": 5e+20, "600 K": 6e+20, "900 K": 9e+20}, "seebeck_coefficient_at_that_power_factor_microvolt_per_K": {"300 K": -172, "600 K": -192, "900 K": -195}, "gap_of_these_bands_eV": 3.06}, "ground_state": {"method": "r²SCAN+rVV10", "program": "dft", "energy_above_hull_meV_per_atom": 0, "magnetic_order": "none"}, "notes_on_the_results": {"notes": ["The bands are r²SCAN's, corrected by a fit to HSE06's own levels at 36 k-points. Near the edges the fit misses a point that is left out of it by about 6 meV, on average.", "The bands have a gap of 3.06 eV, against a gap of 2.41 eV in r²SCAN with spin–orbit coupling.", "Within 0.3 eV of their bottom, the conduction bands have minima at a point near k = (0.47, 0, 0) (2 valleys), at Γ (one valley, 0.02 eV higher), at the zone-boundary point k = (0, 0, 1) (one valley, 0.03 eV higher) and at a point near k = (0.28, 0, 1) (2 valleys, shared by 2 bands, 0.27 eV higher). Here k is in the reciprocal axes of the conventional cell. Valleys with a barrier of under 15 meV between them count as one. Where two bands cross, the interpolation can make the crossing look like a valley.", "The sums count the calculated bands' states within 1.2 eV of the band edges, with BoltzTraP2's limit on the Fermi function's argument (fd._FD_XMAX) set to 60. For the second set, our script finds the mean squared velocity at each energy in bins of 0.005 meV, on up to eight randomly shifted k-meshes.", "BoltzTraP2 interpolated the bands from 428 k-points that symmetry leaves distinct, and misses further points near the edges by about 1 meV. The crystal's lattice planes lie up to 11.2 Å apart, so each k-point near a band edge was put on a line of 16 across the zone, at right angles to those planes. As a check, the sums were repeated with lines of half as many, and with a Fourier series that is smoother from one line to the next, each time with other random shifts. That changes the given tables of Seebeck coefficients and conductivities by 3% or less, with a coefficient's size taken as at least 86 μV/K and at most 500."]}, "run_times": {"this_property": ["r²SCAN single point, 2 runs (16 atoms): 11 s (20 k-points) and 24 s (120 k-points) on 4 vCPUs (AMD EPYC).", "r²SCAN single point with band energies, 2 runs (16 atoms, 20 k-points): 9 s (bands at 40 k-points) and 11 s (bands at 42 k-points) on 16 vCPUs (AMD EPYC).", "r²SCAN single point with band energies (16 atoms, 20 k-points, bands at 28 k-points): 18 s on 4 vCPUs (AMD EPYC).", "r²SCAN+SOC single point with band energies, 4 runs (16 atoms, 20 k-points): from 20 s (bands at 6 k-points) to 1.7 min (bands at 89 k-points) on 16 vCPUs (Intel Xeon), summing to 3.4 min.", "Gaussian-process model of a hybrid's correction to the bands, 3 runs: 1 s each on 4 vCPUs (AMD EPYC), summing to 3 s.", "HSE06+SOC single point with band energies, 3 runs (16 atoms, 12 k-points, light settings): from 2.0 min to 3.4 min (both of those: bands at 9 k-points) on 32 vCPUs (Intel Xeon), summing to 8.4 min.", "r²SCAN+SOC single point with band energies, 4 runs (16 atoms, 20 k-points, bands at 83 k-points): 1.7 to 2.5 min each on 16 vCPUs (Intel Xeon), summing to 8.1 min.", "BoltzTraP2, band interpolation and Boltzmann transport, 3 runs (16 atoms, 16 bands): from 13 s to 18 s (both of those: 428 irreducible k-points) on 4 vCPUs (Intel Xeon), summing to 44 s.", "BoltzTraP2, band interpolation and search for valleys (16 atoms, 16 bands, 102 irreducible k-points): 3 s on 4 vCPUs (Intel Xeon).", "Together these used 7.8 vCPU-hours."]}}